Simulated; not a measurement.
{"step": "Ru(acac)2* → Ru(CH3C(O)CHC(CH2)O)(acac)* + H*", "abbreviations": {"acac": "acetylacetonate, C5H7O2"}, "face": "Ru(10-11)", "about": "Part of a network of reactions for the thermal atomic layer deposition of Ru on itself. The slab was cut from the crystal at rev-vdW-DF2's lattice (a = 2.711, c = 4.276 Å), and is 6.5 Å thick, with its lowest 50% of atoms held. In rev-vdW-DF2 its surface energy is 10% above that of the lowest face that was tried, (0001). In rev-vdW-DF2's tests of this slab with Cl, CO and an adatom, a finer k-mesh than the energies' moved an energy of adsorption by up to 0.02 eV (1.0%), a wider cell (where the site was the same) by 0.008 eV (0.4%), and more held layers by 0.09 eV (4.8%), where the percentages are of those energies' mean size.", "method": "Plane-wave PAW DFT in our DFT code. rev-vdW-DF2 made the structures and vibrations, from starts that learned potentials proposed, and r²SCAN+rVV10, optB88-vdW and RPBE are single points on those structures. optB88-vdW is close kin to rev-vdW-DF2, so their agreement shows little, and RPBE has no dispersion, so it binds large fragments too weakly. A star marks what is adsorbed. Each fragment is alone in its cell on a clean face, where a film that grows is crowded and rough. Energies are electronic, with no zero-point energy unless they say so. The slab is Ru96, with its lowest 48 atoms held, in a cell of 1.59 nm² by 25 Å, with a dipole correction. Its k-mesh is 2×2 shifted for structures and 2×2 shifted for energies, which are extrapolated from a Gaussian smearing of 0.2 eV. Each energy had a search for lower electronic states. rev-vdW-DF2's also tested for a magnet, and the other methods have spin only where it found one. Wavenumbers are with the slab held still, so by the reduced mass the stretch of a bond to one of its atoms is too low, by up to about half where that atom is much the lighter. Reactants and products are each at their lowest found, and apart, from runs that aren't among those timed here. Atoms count as bonded within 1.22 times the sum of their covalent radii plus 0.1 Å, and hollows of different stacking aren't told apart.", "search": "The learned potential PET-MAD began 18 scans and 40 guesses with the bonds half made, and refined the lowest, which it also tried at 24 other places. Another learned potential climbed from 32 copies of the lowest tops. DFT tried 4 of the lowest paths, and a lower one may exist. Moves between sites and conformers are taken to be faster than the step. One calculator jumped between all these structures, which is the likely cause of any warning on its trajectory's energy.", "known_errors": ["Against 15 barriers of small molecules on Ru, Rh, Ir and NiAl, derived from measurements (three are those of functionals that match molecular beams, one of them RPBE), the mean absolute error was 0.41 eV (46% of the mean size) in rev-vdW-DF2, 0.50 (55%) in r²SCAN+rVV10, 0.35 (39%) in optB88-vdW and 0.16 (18%) in RPBE. On average rev-vdW-DF2 put the 7 from the gas 0.56 eV (77%) too low, the 5 splittings on the surface 0.29 eV (31%) too low and the 3 recombinations 0.28 eV (22%) too high. In rev-vdW-DF2, 29 differences between them of over 0.2 eV (0.87 on average) were 58% off, and 86% had the right sign. So rev-vdW-DF2 missed our pass mark (0.2 eV and 25%, with differences under 50% off and 85% right in sign). RPBE met it. Trends between faces are barely tested. No measured case had a halogen, a precursor or a large ligand, or was on Mo or a silicide.", "In all 26 whole reactions that were checked against tabulated enthalpies (of metal halides, carbonyls and RuO₄), all four methods put the way from the gaseous precursor to the film too far uphill, by a mean 1.6 to 1.9 eV a molecule (47% to 57% of the mean size). Their spread doesn't show this error, and how it's shared among the steps is unknown.", "A random 162 steps were searched again on PET-MAD alone, about three times as hard and from another seed. In rev-vdW-DF2 its top was over 0.1 eV lower (about 14% of a typical barrier) in 24, and that much higher in 11. Only 10 of the lower ones were converged saddles that lead to the products, and those were at most 0.5 eV lower.", "As a test of the program alone, VASP made r²SCAN+rVV10 single points on the same structures for 1099 steps of smaller fragments without spin. Its barriers differed from our DFT code's by a mean 0.004 eV (0.6% of their mean size), and by at most 0.03."], "outcome": "The top is a saddle that was converged on DFT's forces, with a negative curvature along its mode. DFT relaxations from its two sides gave the structures before and after it. Those could stop at 0.05 eV/Å, so either may be a shelf and no true minimum.", "top_above_the_reactants_eV": {"rev-vdW-DF2": 0.08, "r²SCAN+rVV10": -0.06, "optB88-vdW": 0.16, "RPBE": 0.41, "range": "0.47 eV, 265% of their mean size (0.22 eV without RPBE)"}, "reaction_energy_eV": {"rev-vdW-DF2": -0.72, "r²SCAN+rVV10": -0.94, "optB88-vdW": -0.67, "RPBE": -0.39, "range": "0.55 eV, 81% of their mean size (0.27 eV without RPBE)", "signs": "agree"}, "rates": {"about": "By transition-state theory, at kT/h over the highest in free energy of the top and the two sides, with no tunnelling, diffusion or count of equivalent paths. Where two fragments meet, a constant is per site, and is to be multiplied by both coverages. The adsorbate's atoms vibrate harmonically on a rigid slab, with imaginary modes and those under 50 cm⁻¹ raised to that, which understates the entropy of what is loosely bound.", "°C": [200, 300, 400], "forward": {"rev-vdW-DF2_zero_point_change_to_the_top_eV": -0.1, "rev-vdW-DF2_prefactor_over_the_top_at_300_°C_per_s": "7.6e+11", "log10_rate_constant_per_s": {"rev-vdW-DF2": [12.0, 12.0, 12.0], "r²SCAN+rVV10": [13.0, 13.1, 13.1], "optB88-vdW": [11.2, 11.3, 11.4], "RPBE": [8.5, 9.1, 9.5], "range": [4.5, 4.0, 3.6], "range_without_RPBE": [1.8, 1.8, 1.7]}}, "backward": {"rev-vdW-DF2_zero_point_change_to_the_top_eV": 0.01, "rev-vdW-DF2_prefactor_over_the_top_at_300_°C_per_s": "1.3e+13", "log10_rate_constant_per_s": {"rev-vdW-DF2": [4.4, 6.0, 7.0], "r²SCAN+rVV10": [3.0, 5.1, 6.5], "optB88-vdW": [4.1, 5.7, 6.9], "RPBE": [4.4, 6.0, 7.1], "range": [1.4, 0.9, 0.6], "range_without_RPBE": [1.4, 0.9, 0.5]}}}, "in_rev-vdW-DF2": {"apart": {"Ru(acac)2*": "Ru to 4 Ru; C to 1 Ru (×5); O to 1 Ru (×3)", "Ru(CH3C(O)CHC(CH2)O)(acac)*": "Ru to 3 Ru; C to 1 Ru (×6); O to 1 Ru (×4)", "H*": "H to 3 Ru"}, "along_the_path": {"before": {"eV_against_the_top_on_the_structures_mesh": -0.05, "parting_C16–H18_Å": 1.2, "bonded": "Ru to 4 Ru; C to 1 Ru (×6); O to 1 Ru (×4); H to 1 Ru"}, "top": {"eV_against_the_top_on_the_structures_mesh": 0.0, "parting_C16–H18_Å": 1.41, "bonded": "Ru to 4 Ru; C to 1 Ru (×6); O to 1 Ru (×4); H to 1 Ru"}, "after": {"eV_against_the_top_on_the_structures_mesh": -0.59, "parting_C16–H18_Å": 2.67, "bonded": "Ru to 4 Ru; C to 1 Ru (×7); O to 1 Ru (×4); H to 3 Ru"}}, "at_the_top": {"bonds_to_the_slab_Å": {"Ru1–Ru(s)": [2.63, 2.71, 2.74, 2.8], "C6–Ru(s)": [2.22], "O7–Ru(s)": [2.2], "C8–Ru(s)": [2.26], "O15–Ru(s)": [2.08], "C16–Ru(s)": [2.32], "H18–Ru(s)": [1.74], "C20–Ru(s)": [2.35], "O21–Ru(s)": [2.14], "C22–Ru(s)": [2.2], "C24–Ru(s)": [2.23], "O29–Ru(s)": [2.15]}, "own_bonds_Å": {"C2–C6": 1.51, "Ru1–O7": 2.0, "C6–O7": 1.36, "C6–C8": 1.47, "C8–C10": 1.42, "C10–C11": 1.5, "Ru1–O15": 2.06, "C10–O15": 1.36, "C16–C20": 1.46, "Ru1–O21": 2.07, "C20–O21": 1.37, "C20–C22": 1.45, "C22–C24": 1.43, "C24–C25": 1.51, "Ru1–O29": 2.01, "C24–O29": 1.38}, "bader_charge_e": -1.21, "bader_charges_e": {"Ru1": 0.9, "C2": 0.02, "C6": 0.46, "O7": -0.99, "C8": -0.11, "C10": 0.5, "C11": 0.02, "O15": -1.03, "C16": -0.09, "C20": 0.47, "O21": -1.02, "C22": -0.11, "C24": 0.42, "C25": 0.01, "O29": -1.0}, "work_function_eV": {"clean": 5.2, "with_it": 4.06}, "d_band_centre_of_the_bonded_atoms_when_clean_eV": -1.38, "largest_move_of_a_slab_atom_Å": 0.21, "wavenumbers_cm-1": "696i 67 85 86 121 135 157 168 177 188 207 222 244 250 251 257 261 264 284 286 292 310 326 358 363 370 389 409 435 439 456 500 540 554 601 608 646 663 765 777 828 842 848 859 898 950 974 990 998 1001 1003 1069 1084 1089 1106 1179 1209 1228 1261 1266 1270 1342 1345 1349 1366 1395 1396 1400 1409 1413 1435 1446 1458 1663 2659 2886 2893 2924 2943 2962 2995 2996 3016 3031 3040 3055 3073", "structure_Å": "Ru1 0.00 0.00 1.81; C2 -4.19 -0.32 2.77; H3 -4.09 -0.15 3.86; H4 -5.12 0.16 2.42; H5 -4.26 -1.40 2.59; C6 -2.97 0.26 2.09; O7 -1.87 -0.51 2.31; C8 -2.90 1.73 2.05; H9 -3.82 2.23 2.39; C10 -1.73 2.51 2.15; C11 -1.76 3.87 2.79; H12 -0.98 4.53 2.37; H13 -2.74 4.35 2.67; H14 -1.54 3.75 3.87; O15 -0.47 1.99 2.10; C16 4.33 0.12 2.43; H17 4.97 -0.54 3.02; H18 5.26 0.51 1.45; H19 4.24 1.13 2.84; C20 3.05 -0.46 2.05; O21 2.02 0.43 1.87; C22 2.81 -1.88 2.22; H23 3.63 -2.43 2.68; C24 1.58 -2.59 2.06; C25 1.43 -3.94 2.70; H26 0.74 -4.62 2.13; H27 0.95 -3.84 3.69; H28 2.40 -4.45 2.81; O29 0.35 -1.98 1.92; Ru(s) 1.80 0.21 -0.25; Ru(s) -0.01 -1.95 -0.20; Ru(s) -2.10 -0.34 0.13; Ru(s) -0.16 1.94 0.04; Ru(s) -2.83 2.24 -0.15; Ru(s) 4.40 -0.24 0.14; Ru(s) 2.61 -2.41 0.09"}}, "notes": ["Whatever has over nine atoms other than H is in a wider cell than the rest. Each energy is taken against its own cell's clean slab.", "In r²SCAN+rVV10 the top lies below the reactants or the products, so the barrier is only the rise to the higher of those."], "run_times": ["a search for a fragment's poses with the learned potential PET-MAD (125 atoms): 1,659 s on 16 vCPUs (Intel Xeon).", "a search for a step's saddles with the learned potential PET-MAD (125 atoms): 2,607 s on 16 vCPUs (Intel Xeon).", "rev-vdW-DF2 search for a saddle and its ends in our DFT code, with the learned potential PET-MAD choosing the steps, 2 runs (125 atoms): 974 to 1,704 s each on 16 vCPUs (AMD EPYC).", "rev-vdW-DF2 relaxation of a slab in our DFT code (96 atoms): 107 s on 16 vCPUs (Intel Xeon).", "rev-vdW-DF2 single point on a slab in our DFT code, with a search for lower electronic states, 3 runs (96 to 125 atoms): 45 to 761 s each on 16 vCPUs (AMD EPYC, Intel Xeon).", "r²SCAN+rVV10 single point on a slab in our DFT code, with a search for lower electronic states, 2 runs (96 to 125 atoms): 305 to 422 s each on 16 vCPUs (AMD EPYC, Intel Xeon).", "optB88-vdW single point on a slab in our DFT code, with a search for lower electronic states, 2 runs (96 to 125 atoms): 58 to 79 s each on 16 vCPUs (AMD EPYC).", "RPBE single point on a slab in our DFT code, with a search for lower electronic states, 2 runs (96 to 125 atoms): 39 to 57 s each on 16 vCPUs (AMD EPYC).", "searches for saddles and their ends with a learned potential, and not DFT (125 atoms): 29 s on one shared H100.", "rev-vdW-DF2 force constants of an adsorbate by finite differences in our DFT code, 5 runs (125 atoms): 1,338 to 2,912 s each on 16 vCPUs (AMD EPYC, Intel Xeon)."]}